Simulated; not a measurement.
{"formula": "YTe", "space_group": "P6_3/mmc", "property": "orbital make-up of the electronic states", "method": {"name": "r²SCAN+rVV10, with Löwdin's projections of the states", "program": "our DFT code", "known_error": "In our tests on 61 crystals, our DFT code and VASP agreed within 0.05 eV on a centre and 1 point on a share nine times in ten, but another choice of orbitals often changes a share by 10 to 60% of itself, and typically moves a centre by 0.1 eV, or by 0.3 for an early metal's d and 0.7 for a metal's p."}, "notes": ["Our DFT code projects the states on free atoms' orbitals, made orthogonal by Löwdin's method, and our own script averages over energy, so counts and shares are approximate.", "A shell's centre is the mean energy of the middle 80% of its filled states, over all its element's atoms, and its marks are the means around their 10% and 90% points. Its count includes its share of the bonds, so a formally empty shell has one too.", "Energies are from the Fermi level, and states are counted down to −17 eV. A shell may have gaps between its marks, so its centre is a mean and needn't be a level. Weight in a distant band can pull a mark far out, and the centre too.", "Densities of states are of both spins, and are converged to about 5%, except beside narrow peaks and in dips. Those at the Fermi level are averaged over about 0.1 eV, so beside a steep edge they take in its tail.", "The rest of the states lies in shells that aren't named, such as most elements' outer s, or in no orbital, as between the atoms. Most metals' empty p shells aren't projected on, so their neighbours' counts and shares take in part of that weight.", "The d shell of Y is wide enough to take in part of the neighbours' states, so its weight in the filled states and at the Fermi level can be too high.", "These states are calculated without spin–orbit coupling, which would split Te 5p."], "structure": {"cell": {"a": 4.276, "c": 14.66}, "sites": [["Y", "4f", "1/3", "2/3", 0.6179], ["Te", "2a", 0, 0, 0], ["Te", "2c", "1/3", "2/3", 0.25]], "relaxed_in": "r²SCAN+rVV10", "starting_structure": "a calculated one from the Open Quantum Materials Database"}, "values": {"filled_shells": {"Y 4d": {"electrons_per_atom": 2.3, "centre_eV": null, "lower_mark_eV": null, "upper_mark_eV": -0.4}, "Te 5s": {"electrons_per_atom": 1.6, "centre_eV": -12.92, "lower_mark_eV": -13.4, "upper_mark_eV": -12.5}, "Te 5p": {"electrons_per_atom": 4.5, "centre_eV": -4.61, "lower_mark_eV": -5.9, "upper_mark_eV": -3.5}}, "states_at_the_fermi_level_per_eV_per_atom": 0.4, "mean_states_per_eV_per_atom_in_ranges_from_the_fermi_level": {"−1.5 to 0 eV": 0.32, "−0.3 to 0 eV": 0.26, "0 to 0.3 eV": 0.61, "0 to 1.5 eV": 0.87}, "shares_at_the_fermi_level_percent": {"Y 4d": 86, "Te 5p": 6, "Te 5s": 1, "the rest": 8}, "states_at_the_fermi_level_per_eV_per_atom_of_its_element": {"Y 4d": 0.68, "Te 5s": 0.005, "Te 5p": 0.044}}, "ground_state": {"method": "r²SCAN+rVV10", "program": "our DFT code", "energy_above_hull_meV_per_atom": 0, "magnetic_order": "none"}, "notes_on_the_results": {"notes": ["Part of Y 4d lies far down, among the s bands, which pull its lower mark down to −9.2 eV, and can pull its centre too, which comes out at −3.29 eV, so neither is given as a value.", "Within 1.5 eV of the Fermi level the density of states, per eV and atom and averaged over about 0.1 eV, is highest (1.15) at +0.90 eV. Within 1.5 eV of the Fermi level it is lowest (0.11) at the lower end of that range."]}, "run_times": {"this_property": ["Our DFT code, r²SCAN+rVV10 single point with density of states (8 atoms, 300 k-points, 1,620-point k-mesh for the density of states): 15 s on 16 vCPUs (AMD EPYC)."]}}